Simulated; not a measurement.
{"formula": "BaO2", "space_group": "C2/c", "property": "electric field gradients and quadrupole couplings", "method": {"name": "r²SCAN", "program": "dft", "known_error": "In our tests on 74 crystals, 83 quadrupole couplings of various elements lay typically 10% from the measured ones, and within 25% four times in five, though small ones can be far off."}, "notes": ["The gradients are for atoms at rest. Vzz is the tensor's principal value of largest size. A coupling is the size of eQVzz/h, for the isotope's tabulated quadrupole moment Q (Stone, IAEA, INDC(NDS)-0833, 2021).", "The remaining notes are on the crystal's structure and ground state.", "The gap in r²SCAN is typically 20 to 30% too narrow, by our tests."], "values": {"sites": {"Ba": {"Vzz_1e21_V_per_m2": 7.53, "asymmetry": 0.32, "isotope": "137Ba", "quadrupole_coupling_size_MHz": 43.0, "highest_NQR_line_MHz": 21.9}, "O": {"Vzz_1e21_V_per_m2": 28.7, "asymmetry": 0.04, "Vzz_axis": "towards a neighbouring O", "isotope": "17O", "quadrupole_coupling_size_MHz": 17.8, "highest_NQR_line_MHz": 5.33}}}, "structure": {"cell": {"a": 6.978, "b": 4.308, "c": 6.764, "beta": 101.95}, "sites": [["Ba", "4e", 0, 0.1712, 0.25], ["O", "8f", 0.1882, 0.371, 0.9433]], "relaxed_in": "r²SCAN", "starting_structure": "a calculated one from the Alexandria database"}, "ground_state": {"method": "r²SCAN", "program": "dft", "energy_above_hull_meV_per_atom": 32, "magnetic_order": "none"}, "notes_on_the_results": {"notes": ["Among the atoms of O, Vzz lies along 2 different directions.", "By Löwdin's projections, O's p orbital along the axis of Vzz holds 1.05 electrons, and the two across it 1.80 each on average. These counts move charge from anions to cations, so they compare only between sites with like neighbours, and to about 0.03 electron. In our tests such counts followed large changes of a gradient, but not always those of about 10%.", "The remaining notes are on the crystal's structure and ground state.", "The crystal lies 32 meV per atom above another structure of this formula, a measured one (COD 9013413) in space group I4/mmm."]}, "run_times": {"this_property": ["r²SCAN single point with electric field gradients (6 atoms, 405 k-points): 7 s on 4 vCPUs (AMD EPYC).", "r²SCAN single point (6 atoms, 405 k-points): 10 s on 4 vCPUs (AMD EPYC).", "Together these used 68 vCPU-seconds."]}}